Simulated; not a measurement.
{"formula": "CuAuGa2Te4", "space_group": "I-42m", "property": "electric field gradients and quadrupole couplings", "method": {"name": "r²SCAN+rVV10", "program": "dft", "known_error": "These runs use's own PAW data, which differ from the ground state's."}, "notes": ["The gradients are for atoms at rest. Vzz is the tensor's principal value of largest size. A coupling is the size of eQVzz/h, for the isotope's tabulated quadrupole moment Q (Stone, IAEA, INDC(NDS)-0833, 2021).", "Spin–orbit coupling is left out, which can move the gradients at and beside Au and Te. In our tests it moved some heavy elements' by next to nothing, and Bi's in Bi₂Se₃ by over half.", "The remaining notes are on the crystal's structure and ground state.", "r²SCAN+rVV10 puts Cu's and Ag's filled d levels too high, so such a compound's gap is typically 0.6 to 1.1 eV too narrow, and can close."], "caution": "Some of these results are doubtful; see the notes after them.", "values": {"sites": {"Cu": {"Vzz_1e21_V_per_m2": -1.3, "asymmetry": 0.0, "isotope": "63Cu", "quadrupole_coupling_size_MHz": 6.91, "highest_NQR_line_MHz": 3.46}, "Au": {"Vzz_1e21_V_per_m2": -1.31, "asymmetry": 0.0, "Vzz_axis": "along c", "isotope": "197Au", "quadrupole_coupling_size_MHz": 17.3, "highest_NQR_line_MHz": 8.63}, "Ga": {"Vzz_1e21_V_per_m2": 0.91, "asymmetry": 0.0, "isotope": "69Ga", "quadrupole_coupling_size_MHz": 3.76, "highest_NQR_line_MHz": 1.88}, "Te": {"Vzz_1e21_V_per_m2": -27.1, "asymmetry": 0.73}}}, "structure": {"cell": {"a": 6.078, "c": 12.224}, "sites": [["Cu", "2a", 0, 0, 0], ["Au", "2b", 0, 0, 0.5], ["Ga", "4d", 0, 0.5, 0.25], ["Te", "8i", 0.2387, 0.2387, 0.1223]], "relaxed_in": "r²SCAN+rVV10", "starting_structure": "a calculated one from the Alexandria database"}, "ground_state": {"method": "r²SCAN+rVV10", "program": "dft", "energy_above_hull_meV_per_atom": 35, "magnetic_order": "none"}, "notes_on_the_results": {"notes": ["By Löwdin's projections in the DFT code, Au's d orbitals hold 9.79 electrons, and dxy + dx²−y² − (dxz + dyz)/2 − dz² is −0.02, with z along the axis of Vzz. These counts move charge from anions to cations, so they compare only between sites with like neighbours, and to about 0.03 electron. A positive imbalance makes Vzz more positive, but uneven p orbitals, which aren't counted, often outweigh it.", "The gradient at Au is less sure than the known error says. Those of linear gold(I) were 11 to 38% too small, and those of square-planar gold(III) up to 1.9 mm/s off, most of all where the measured one is near zero.", "At Cu, Ga and Te, a coarser mesh of k-points may change the gradient by up to a quarter, or by 0.04 × 10²¹ V/m² where it is small."]}, "run_times": {"this_property": ["r²SCAN+rVV10 single point with electric field gradients (8 atoms, 2,025 k-points): 2.8 min on 4 vCPUs (Intel Xeon).", "r²SCAN+rVV10 single point with electric field gradients on a coarser k-mesh as a check (8 atoms, 864 k-points): 2.0 min on 4 vCPUs (Intel Xeon).", "r²SCAN+rVV10 single point (8 atoms, 392 k-points): 40 s on 4 vCPUs (AMD EPYC).", "Together these used 22 vCPU-minutes."]}}